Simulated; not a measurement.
{"formula": "AgNiSe4", "space_group": "P2/c", "property": "magnetic ground state among collinear orders", "method": {"name": "r²SCAN", "program": "dft", "known_error": "On metals of V to Ni other than oxides and halides in our tests, it told rightly whether a magnet has a net moment or is an antiferromagnet in 82 of 96, made strong magnets' net moments 14% too large on average, and gave moments to 13 of 22 that have no magnetic order. Its competing phases and elements may have used any of our builds. Put on one zero, their energies agreed within 0.13 meV per atom in nine of ten, but about one magnetic run in fifty ended in another state."}, "values": {"magnetic_order": "none", "kind_of_order_is_decided_in_this_method": true, "net_moment_μB_per_formula_unit": 0.0}, "structure": {"cell": {"a": 8.085, "b": 4.074, "c": 9.096, "beta": 120.89}, "sites": [["Ag", "2e", 0, 0.0374, 0.25], ["Ni", "2b", 0.5, 0.5, 0], ["Se", "4g", 0.2326, 0.4421, 0.7297], ["Se", "4g", 0.3147, 0.1293, 0.5474]], "relaxed_in": "r²SCAN", "starting_structure": "a calculated one from the Alexandria database"}, "ground_state": {"method": "r²SCAN", "program": "dft", "energy_above_hull_meV_per_atom": 84}, "notes_on_the_results": {"notes": ["No lower state came from starting with parallel or opposed spins."]}}